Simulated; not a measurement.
{"formula": "Y3Pt7Ga4", "space_group": "C2/m", "property": "electric field gradients and quadrupole couplings", "method": {"name": "r²SCAN", "program": "dft", "known_error": "These runs use's own PAW data, which differ from the ground state's."}, "notes": ["The gradients are for atoms at rest. Vzz is the tensor's principal value of largest size. A coupling is the size of eQVzz/h, for the isotope's tabulated quadrupole moment Q (Stone, IAEA, INDC(NDS)-0833, 2021). A site's number counts its element's sites in the structure's order.", "Spin–orbit coupling is left out, which can move the gradients at and beside Pt. In our tests it moved some heavy elements' by next to nothing, and Bi's in Bi₂Se₃ by over half."], "caution": "Some of these results are doubtful; see the notes after them.", "structure": {"cell": {"a": 15.445, "b": 4.067, "c": 9.617, "beta": 125}, "sites": [["Y", "2a", 0, 0, 0], ["Y", "4i", 0.3266, 0, 0.3311], ["Pt", "2c", 0, 0, 0.5], ["Pt", "4i", 0.1629, 0, 0.426], ["Pt", "4i", 0.3097, 0, 0.9563], ["Pt", "4i", 0.4942, 0, 0.7156], ["Ga", "4i", 0.1154, 0, 0.837], ["Ga", "4i", 0.3362, 0, 0.7278]], "relaxed_in": "r²SCAN", "starting_structure": "a calculated one from the Alexandria database"}, "values": {"sites": {"Y1": {"Vzz_1e21_V_per_m2": -3.44, "asymmetry": 0.61}, "Y2": {"Vzz_1e21_V_per_m2": 0.4, "asymmetry": 0.34}, "Pt1": {"Vzz_1e21_V_per_m2": 17.3, "asymmetry": 0.68, "Vzz_axis": "at 56° to its shortest bond (to Ga)"}, "Pt2": {"Vzz_1e21_V_per_m2": 4.63, "asymmetry": 0.66, "Vzz_axis": "along c"}, "Pt3": {"Vzz_1e21_V_per_m2": -18.6, "asymmetry": 0.85, "Vzz_axis": "at 57° to its shortest bond (to Ga)"}, "Pt4": {"Vzz_1e21_V_per_m2": -13.2, "asymmetry": 0.04, "Vzz_axis": "at 66° to its shortest bond (to Ga)"}, "Ga1": {"Vzz_1e21_V_per_m2": 5.48, "asymmetry": 0.27, "isotope": "69Ga", "quadrupole_coupling_size_MHz": 22.7, "highest_NQR_line_MHz": 11.5}, "Ga2": {"Vzz_1e21_V_per_m2": -6.06, "asymmetry": 0.11, "isotope": "69Ga", "quadrupole_coupling_size_MHz": 25.0, "highest_NQR_line_MHz": 12.6}}}, "ground_state": {"method": "r²SCAN", "program": "dft", "energy_above_hull_meV_per_atom": 16, "magnetic_order": "none"}, "notes_on_the_results": {"notes": ["By Löwdin's projections in the DFT code, Pt1's d orbitals hold 9.02 electrons, and dxy + dx²−y² − (dxz + dyz)/2 − dz² is −0.01, with z along the axis of Vzz; Pt3's d orbitals hold 9.02 electrons, and dxy + dx²−y² − (dxz + dyz)/2 − dz² is +0.03, with z along the axis of Vzz; Pt4's d orbitals hold 8.98 electrons, and dxy + dx²−y² − (dxz + dyz)/2 − dz² is −0.06, with z along the axis of Vzz. These counts move charge from anions to cations, so they compare only between sites with like neighbours, and to about 0.03 electron. A positive imbalance makes Vzz more positive, but uneven p orbitals, which aren't counted, often outweigh it.", "The gradient at Pt1, Pt2, Pt3 and Pt4 is what is left of large parts that cancel.", "At Y1, Y2, Ga1 and Ga2, a coarser mesh of k-points may change the gradient by up to a quarter, or by 0.04 × 10²¹ V/m² where it is small.", "We haven't compared a gradient at Pt1, Pt2, Pt3 and Pt4 with measurement, so the known error doesn't cover it.", "Where the asymmetry is near 1, Vzz's sign and axis say little."]}, "run_times": {"this_property": ["r²SCAN single point with electric field gradients (14 atoms, 800 k-points): 51 s on 16 vCPUs (Intel Xeon).", "r²SCAN single point with electric field gradients on a coarser k-mesh as a check (14 atoms, 375 k-points): 61 s on 4 vCPUs (Intel Xeon).", "r²SCAN single point (14 atoms, 375 k-points): 29 s on 16 vCPUs (AMD EPYC).", "Together these used 25 vCPU-minutes."]}}